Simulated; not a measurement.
{"formula": "Sr2SmPaO6", "space_group": "P2_1/c", "property": "effective masses", "method": {"name": "r²SCAN without spin–orbit coupling or phonons, as the bare bands' conductivity masses, averaged over each edge's carriers at 300 K", "program": "Our DFT code and BoltzTraP2 26.3.1"}, "notes": ["A carrier's mass is the harmonic mean over directions.", "The distance to the next band is the least at one k-point, among the states within 0.1 eV of the edge.", "A density-of-states mass gives the effective density of states at 300 K, and can lie under the conductivity mass where a band isn't parabolic.", "Real 4f levels, which are left out, can lie within the gap, and then take the place of a band edge.", "Values are capped at 50 mₑ. A heavier mass is only rough, and the interpolation's noise can make it far too light.", "In reality an actinide's 5f bands are much changed by spin–orbit coupling and by correlation, which are left out, so the figures for any edge that is made of them are only a rough guide.", "Coordinates of k are in the reciprocal axes of the conventional cell.", "The remaining notes are on the crystal's structure and ground state.", "Few compounds of Pa have been made, so a missing competing phase is likelier than usual.", "Sm is calculated as trivalent, with its 4f electrons held in the core, so their moment and levels are left out. Its PAW file is pslibrary's, regenerated with an added f projector that was set by agreement with VASP.", "Sm's empty 4f level may really lie below the conduction band, and narrow the gap.", "Where empty 5f levels set the gap, that in r²SCAN can be far narrower than a hybrid functional's, and we haven't tested it against measurement.", "With spin–orbit coupling a gap in r²SCAN is usually too narrow, so it needn't be nearer the real one than the gap without.", "The ground state's values with spin–orbit coupling are our DFT code's without it, plus the changes that VASP finds in r²SCAN, since our DFT code can't add it with our PAW files that hold 4f electrons in the core."], "caution": "Some of these results are doubtful; see the notes after them.", "structure": {"cell": {"a": 6.016, "b": 6.182, "c": 10.493, "beta": 124.9}, "sites": [["Sr", "4e", 0.2354, 0.0472, 0.7487], ["Sm", "2a", 0, 0, 0], ["Pa", "2d", 0.5, 0, 0.5], ["O", "4e", 0.1525, 0.192, 0.4442], ["O", "4e", 0.2467, 0.7105, 0.4375], ["O", "4e", 0.3692, 0.0469, 0.2591]], "relaxed_in": "r²SCAN", "starting_structure": "a calculated one from the Alexandria database"}, "values": {"electron_mass_mₑ": 28, "electron_masses_by_direction_mₑ": {"at 13° from [10−1]": 16, "at 22° from [101]": 42, "along b": "over 50"}, "electron_density_of_states_mass_mₑ": 14, "effective_density_of_conduction_states_at_300_K_per_cm3": 1.4e+21, "conduction_bottom_at": "zone-boundary point k = (0.5, 0, 0)", "distance_to_the_next_conduction_band_eV": 0.0, "hole_mass_mₑ": 1.9, "hole_masses_by_direction_mₑ": {"along b": 1.4, "at 5° from a": 1.7, "at 5° from the normal to the ab plane": 4.4}, "hole_density_of_states_mass_mₑ": 3.3, "effective_density_of_valence_states_at_300_K_per_cm3": 1.5e+20, "valence_top_at": "Γ", "distance_to_the_next_valence_band_eV": 0.0}, "ground_state": {"method": "r²SCAN", "program": "our DFT code", "energy_above_hull_meV_per_atom": 0, "magnetic_order_without_4f_moments": "none"}, "notes_on_the_results": {"notes": ["Electrons, whose edge lies at the zone-boundary point k = (0.5, 0, 0): 15.8 mₑ at 13° from [10−1], 42.4 at 22° from [101] and 54 along b, with a harmonic mean of 28.5. Their density-of-states mass, with all bands and valleys, is 14.3 mₑ. At the edge's own wavevector, the next band lies 0.06 eV higher. Among the states within 0.1 eV of the edge, that vertical distance falls to zero.", "The remaining notes are on the crystal's structure and ground state.", "The ground state's band edges weren't searched for again with spin–orbit coupling, so its gap with that may be too wide."], "on_the_method": {"known_error": "We have no test on bands as narrow as its electrons', whose masses depend strongly on the functional, and whose real carriers often hop as small polarons."}}, "run_times": {"this_property": ["Our DFT code, r²SCAN single point with band energies, 6 runs (20 atoms, 36 k-points): from 10 s (bands at 26 k-points) to 34 s (bands at 320 k-points) on 16 vCPUs (Intel Xeon), summing to 2.4 min.", "BoltzTraP2, band interpolation and Boltzmann transport (20 atoms, 9 bands, 603 irreducible k-points): 30 s on 4 vCPUs (AMD EPYC).", "Together these used 40 vCPU-minutes."]}}